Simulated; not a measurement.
{"formula": "CsRb2TiCl6", "space_group": "Pmmn", "property": "a calculation that gave no result", "of": {"calculation": "magnetocrystalline anisotropy", "settings": {"functional": "r2SCAN", "self-consistent": false}}, "method": {"name": "magnetocrystalline anisotropy, for the crystal as relaxed in r²SCAN+U+rVV10 (U = 1.4 eV on Ti)", "program": "dft"}, "notes": ["The remaining notes are on the crystal's structure and ground state.", "In our tests on five chlorides and bromides, the gap in r²SCAN with a U was up to 1.5 eV too narrow.", "r²SCAN+U+rVV10 can choose the wrong magnetic order, or give one to a crystal that really has none.", "A U can give moments to a compound with one d electron that really has none, as it does the metal SrVO₃, and VO₂, whose ions really pair."], "caution": "The crystal's structure or ground state is in some doubt; see the notes after the results.", "structure": {"origin_choice": 2, "cell": {"a": 7.069, "b": 10.926, "c": 9.187}, "sites": [["Cs", "2a", 0.25, 0.25, 0.1663], ["Rb", "4e", 0.25, 0.0427, 0.6593], ["Ti", "2b", 0.25, 0.75, 0.3244], ["Cl", "4e", 0.25, 0.5254, 0.3193], ["Cl", "4f", 0.5032, 0.25, 0.8573], ["Cl", "4f", 0.5162, 0.25, 0.4789]], "relaxed_in": "r²SCAN+U+rVV10 (U = 1.4 eV on Ti)", "starting_structure": "a calculated one from the Alexandria database"}, "ground_state": {"method": "r²SCAN+U+rVV10", "program": "dft", "energy_above_hull_meV_per_atom": 45, "magnetic_order": "ferromagnetic", "kind_of_order_is_decided_in_this_method": false}, "notes_on_the_results": {"notes": ["The anisotropy is not settled, since the spins' response to spin–orbit coupling could not be solved in second variation. Self-consistent runs, which don't need that response, weren't made.", "The remaining notes are on the crystal's structure and ground state.", "The magnetic order is undecided, since the lowest states are too close to rank with confidence. The spins lie 7.1 Å or more apart and hardly couple, so they would be paramagnetic at all but the lowest temperatures.", "The gap depends on the order: in r²SCAN+U+rVV10 and on the same k-points, another state, with opposed spins and no net moment, has a gap that is 0.09 eV wider."]}, "run_times": {"this_calculation": ["r²SCAN single point with force-theorem magnetic anisotropy, stopped by an error (20 atoms, 16 k-points, spin-polarised): 2.5 min on 16 vCPUs (Intel Xeon).", "r²SCAN single point, 2 runs (20 atoms, spin-polarised): 51 s (24 k-points) and 95 s (16 k-points) on 4 vCPUs.", "pymatgen, Ewald sums of magnetic dipoles: 1 s on 4 vCPUs (AMD EPYC).", "Together these used 50 vCPU-minutes."]}}